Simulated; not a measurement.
{"formula": "CdAlSbSe", "space_group": "R3m", "property": "Seebeck coefficient against doping and temperature", "of": {"carriers": "electrons"}, "method": {"name": "Boltzmann equation at a constant relaxation time, on r²SCAN's bands with spin–orbit coupling and without rVV10", "program": "The DFT code and BoltzTraP2 26.3.1", "known_error": "In our tests on 18 doped crystals with gaps under 1 eV in r²SCAN, it missed 76 measured coefficients by 24 μV/K in the median, and nine in ten by under 100."}, "notes": ["BoltzTraP2 interpolated the bands from 133 k-points that symmetry leaves distinct, and misses further points near the edges by about 1 meV.", "Each mass is that of one parabolic band with as many electrons and the same conductivity or Seebeck coefficient. Those are of the electrons alone, and count the undoped crystal's own among them.", "The values without an axis are for grains of all orientations side by side.", "While one sign of carrier conducts, the coefficient depends on how the relaxation time changes with energy, and not on its length. The second set of values has scattering in proportion to the density of states, which in doped crystals missed measurements by more, nearly always falling short, and sometimes had the wrong sign.", "The highest power factor is sought among the dopings of 10¹⁷ to 10²¹ per cm³ that give the coefficient the carriers' own sign, and leave the Fermi level within 0.5 eV of the gap.", "Doping only moves the Fermi level in the static crystal's bands, which is crude at 10²¹ per cm³. Phonon drag and polarons are left out, and whether the crystal can be so doped or so heated isn't calculated.", "The remaining notes are on the crystal's structure and ground state.", "Without spin–orbit coupling, a narrow gap in r²SCAN+rVV10 of a compound of Sb, Te, Hg or Tl can be too wide as well as too narrow.", "With spin–orbit coupling a gap in r²SCAN+rVV10 is usually too narrow, so it needn't be nearer the real one than the gap without."], "caution": "Some of these results are doubtful; see the notes after them.", "structure": {"cell": {"a": 4.331, "c": 21.153}, "sites": [["Cd", "3a", 0, 0, 0], ["Al", "3a", 0, 0, 0.4951], ["Sb", "3a", 0, 0, 0.8693], ["Se", "3a", 0, 0, 0.3805]], "relaxed_in": "r²SCAN+rVV10", "starting_structure": "a calculated one, made by putting other elements into a structure from the Materials Project or the Crystallography Open Database and relaxing it with the learned potential PET-OMat"}, "values": {"net_doping_per_cm3": [1e+18, 1e+19, 1e+20, 1e+21], "seebeck_coefficient_microvolt_per_K": {"300 K": [-237, -86, -25, null], "600 K": [-330, -153, -50, null], "900 K": [-376, -203, -74, null]}, "seebeck_coefficient_with_scattering_by_density_of_states_microvolt_per_K": {"300 K": [-184, -48, -6, null], "600 K": [-270, -99, -13, null], "900 K": [-320, -140, -24, null]}, "seebeck_coefficient_by_axis_microvolt_per_K": {"a": {"300 K": [-237, -86, -26, null], "600 K": [-330, -153, -51, null], "900 K": [-370, -204, -76, null]}, "c": {"300 K": [-238, -86, -24, null], "600 K": [-331, -153, -48, null], "900 K": [-385, -202, -71, null]}}, "conductivity_over_relaxation_time_1e18_per_ohm_m_s": {"300 K": [0.2, 1.8, 12, null], "600 K": [0.18, 1.7, 12, null], "900 K": [0.17, 1.6, 12, null]}, "conductivity_over_relaxation_time_by_axis_1e18_per_ohm_m_s": {"a": {"300 K": [0.17, 1.5, 11, null], "600 K": [0.16, 1.4, 10, null], "900 K": [0.15, 1.3, 10, null]}, "c": {"300 K": [0.25, 2.3, 15, null], "600 K": [0.23, 2.1, 15, null], "900 K": [0.21, 2.0, 14, null]}}, "undoped_seebeck_coefficient_microvolt_per_K": {"600 K": -276, "900 K": -214}, "undoped_seebeck_coefficient_with_scattering_by_density_of_states_microvolt_per_K": {"600 K": -590, "900 K": -419}, "undoped_seebeck_coefficient_by_axis_microvolt_per_K": {"a": {"600 K": -91, "900 K": -81}, "c": {"600 K": -679, "900 K": -491}}, "undoped_conductivity_over_relaxation_time_1e18_per_ohm_m_s": {"600 K": 0.0018, "900 K": 0.036}, "undoped_conductivity_over_relaxation_time_by_axis_1e18_per_ohm_m_s": {"a": {"600 K": 0.0018, "900 K": 0.037}, "c": {"600 K": 0.0017, "900 K": 0.035}}, "undoped_carriers_of_each_sign_per_cm3": {"600 K": 6900000000000000.0, "900 K": 1.6e+17}, "fermi_level_above_the_conduction_band_bottom_eV": {"300 K": [0.0, 0.11, 0.43, null], "600 K": [-0.06, 0.09, 0.42, null], "900 K": [-0.15, 0.05, 0.41, null]}, "conductivity_mass_in_electron_masses": {"300 K": [0.14, 0.16, 0.23, null], "600 K": [0.16, 0.17, 0.24, null], "900 K": [0.17, 0.18, 0.24, null]}, "seebeck_mass_in_electron_masses": {"300 K": [0.13, 0.14, 0.18, null], "600 K": [0.14, 0.15, 0.18, null], "900 K": [0.15, 0.15, 0.18, null]}, "highest_power_factor_over_relaxation_time_1e10_W_per_m_K2_s": {"300 K": 1.4, "600 K": 4.0, "900 K": 7.2}, "doping_at_that_power_factor_per_cm3": {"300 K": 4e+18, "600 K": 1e+19, "900 K": 3e+19}, "seebeck_coefficient_at_that_power_factor_microvolt_per_K": {"300 K": -132, "600 K": -132, "900 K": -132}, "gap_of_these_bands_eV": 0.74}, "ground_state": {"method": "r²SCAN+rVV10", "program": "dft", "energy_above_hull_meV_per_atom": 0, "magnetic_order": "none"}, "notes_on_the_results": {"notes": ["The undoped crystal's own electrons and holes change the coefficient by 10 μV/K or more up to 10¹⁸ per cm³ at 900 K, and the second set's often at heavier doping and lower temperature too. Those values hang on the gap, and on giving electrons and holes the same relaxation time. r²SCAN usually makes a gap too narrow. HSE06 gives these bands a gap of 1.06 eV.", "The bands have a gap of 0.74 eV, against a gap of 0.93 eV without spin–orbit coupling.", "Within 0.3 eV of their bottom, the conduction bands have minima at Γ (one valley).", "The undoped values hang on the gap, and the coefficient above all on the assumption that electrons and holes have the same relaxation time. At 600 K they hold only for a perfect crystal, since a real one's defects can outnumber so few carriers. At 300 K the gap is too wide for the sums to give them.", "A null Seebeck coefficient at one doping is where the Fermi level would lie over 0.5 eV beyond the gap, which wasn't calculated."]}, "run_times": {"this_property": ["r²SCAN single point, 2 runs (4 atoms): 7 s (108 k-points) and 8 s (392 k-points) on 4 vCPUs (AMD EPYC).", "r²SCAN single point with band energies, 4 runs (4 atoms, 196 k-points): from 14 s (bands at 12 k-points) to 16 s (bands at 150 k-points) on 4 vCPUs, summing to 59 s.", "r²SCAN+SOC single point with band energies, 3 runs (4 atoms, 196 k-points): from 19 s (bands at 11 k-points) to 32 s (bands at 48 k-points) on 4 vCPUs (AMD EPYC), summing to 78 s.", "r²SCAN+SOC single point with band energies (4 atoms, 196 k-points, bands at 56 k-points): 10 s on 16 vCPUs (AMD EPYC).", "BoltzTraP2, band interpolation and Boltzmann transport (4 atoms, 8 bands, 133 irreducible k-points): 12 s on 4 vCPUs (Intel Xeon).", "BoltzTraP2, band interpolation and search for valleys (4 atoms, 8 bands, 133 irreducible k-points): 12 s on 4 vCPUs (Intel Xeon).", "Together these used 14 vCPU-minutes."]}}